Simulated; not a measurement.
{"formula": "Bi2MnS4", "space_group": "C2/m", "property": "surface energy and band edges", "of": {"face": "(1 0 0)", "termination": "Bi, with S at 1.33 Å beneath it as cut"}, "method": {"name": "r²SCAN on a slab, with HSE06 for the band edges that are marked so", "program": "dft"}, "notes": ["The cut isn't flat, but goes round some atoms.", "The cut breaks 17.1 Bi–S (2.98 to 3.03 Å) bonds per nm², for the two new faces together.", "The slab is bare and stoichiometric. A learned potential (PET-OMat) chose its cut and starting positions, from which r²SCAN relaxed it, with its middle held.", "The values leave out spin–orbit coupling.", "The remaining notes are on the crystal's structure and ground state.", "Without spin–orbit coupling, the gap in r²SCAN of a compound of Pb, Bi or Po can be far wider than the real one, as it is in PbTe and Bi₂Te₃.", "With spin–orbit coupling a gap in r²SCAN is usually too narrow, so it needn't be nearer the real one than the gap without.", "r²SCAN can choose the wrong magnetic order, or give one to a crystal that really has none."], "caution": "Some of these results are doubtful; see the notes after them.", "structure": {"cell": {"a": 12.699, "b": 3.924, "c": 14.888, "beta": 115.04}, "sites": [["Bi", "4i", 0.2189, 0, 0.3694], ["Bi", "4i", 0.3507, 0, 0.1378], ["Mn", "2a", 0, 0, 0], ["Mn", "2c", 0, 0, 0.5], ["S", "4i", 0.0096, 0, 0.1699], ["S", "4i", 0.165, 0, 0.6754], ["S", "4i", 0.3436, 0, 0.9595], ["S", "4i", 0.3954, 0, 0.5493]], "relaxed_in": "r²SCAN", "starting_structure": "a calculated one from the Open Quantum Materials Database", "slab": {"atoms": 84, "thickness_A": 17.3, "surface_cell": {"a": 7.85, "b": 14.89, "gamma": 90.1}}}, "values": {"surface_energy_J_per_m2": null, "ionisation_energy_eV": null, "electron_affinity_eV": null}, "ground_state": {"method": "r²SCAN", "program": "dft", "energy_above_hull_meV_per_atom": 4, "magnetic_order": "antiferromagnetic"}, "notes_on_the_results": {"notes": ["The slab, or the cell that it's set against, may not have kept the crystal's state of spins and orbitals, since the slab has under a quarter of that cell's gap. So its figures are unreliable, and none is given as a value.", "The remaining notes are on the crystal's structure and ground state.", "In its magnetic order, a distortion shifts atoms by up to 0.01 Å, which is averaged out in the structure that is given.", "The ground state's band edges weren't searched for again with spin–orbit coupling, so its gap with that may be too wide."], "on_the_method": {"known_error": "None applies, since it gives no value."}}, "run_times": {"this_property": ["The learned potential PET-OMat, first guess at the structure, which DFT may not use (28 atoms): 7 s on 4 vCPUs (Intel Xeon).", "The learned potential PET-OMat, screening and relaxations of candidate slabs, 4 runs: from 39 s (at most 96 atoms, 1 face) to 3.5 min (at most 96 atoms, 14 faces) on 16 vCPUs, summing to 8.3 min.", "r²SCAN single point, 13 runs (spin-polarised): from 14 s (28 atoms, 24 k-points) to 2.2 min (56 atoms, 8 k-points, cell with vacuum) on 16 vCPUs, summing to 12 min.", "r²SCAN relaxation in a fixed cell, 6 runs (spin-polarised, cell with vacuum): from 56 s (28 atoms, 9 k-points, 6 steps) to 4.7 min (84 atoms, 6 k-points, 6 steps) on 16 vCPUs, summing to 20 min.", "r²SCAN single point with band energies, 4 runs (spin-polarised): from 16 s (28 atoms, 18 k-points, bands at 1 k-point) to 13 min (84 atoms, 12 k-points, bands at 17 k-points, cell with vacuum) on 16 vCPUs (Intel Xeon), summing to 22 min.", "HSE06 single point with band energies (28 atoms, 18 k-points, bands at 6 k-points, spin-polarised): 81 s on 32 vCPUs (Intel Xeon).", "HSE06 single point, 3 runs (spin-polarised, cell with vacuum): from 93 s (28 atoms, 4 k-points) to 29 min (56 atoms, 6 k-points) on 16 vCPUs (Intel Xeon), summing to 40 min.", "Together these used 28 vCPU-hours.", "These runs were for 3 cuts of its faces together."]}}